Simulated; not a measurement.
{"formula": "La5Si3O", "space_group": "I4/mcm", "property": "magnetic moments under pressure", "method": {"name": "r²SCAN, from cells of slightly less and more volume with the shape and atoms relaxed, at 0 K", "program": "dft", "known_error": "In our tests of r²SCAN on three strongly magnetic metals, the net moment's fall with pressure was within 12% of the measured one in two of them, but three times too small in YFe₂, and in 29 crystals whose d ln m/d ln V was 1 or more, another meta-GGA found no magnetic order in half, and typically differed by a factor of two in the rest."}, "caution": "Some of these results are doubtful; see the notes after them.", "structure": {"cell": {"a": 8.116, "c": 14.296}, "sites": [["La", "4c", 0, 0, 0], ["La", "16l", 0.1638, 0.6638, 0.1478], ["Si", "4a", 0, 0, 0.25], ["Si", "8h", 0.3824, 0.8824, 0], ["O", "4b", 0, 0.5, 0.25]], "relaxed_in": "r²SCAN", "starting_structure": "a calculated one from the Alexandria database"}, "values": {"log_moment_slope_with_log_volume": null, "hydrostatic_bulk_modulus_GPa": 55.7}, "ground_state": {"method": "r²SCAN", "program": "dft", "energy_above_hull_meV_per_atom": 18, "magnetic_order": "ferromagnetic"}, "notes_on_the_results": {"notes": ["With 2% less and more volume (steps of 0.02 in ln V), and the shape and atoms relaxed, in the same magnetic order, the pressure changes by +1.17 and −1.05 GPa, which is a bulk modulus of 55.7 GPa. Each 1% of volume changes a by 0.35% and c by 0.29%.", "The integral of the spin density's size, which is 0.14 μB per atom, changes by +0.09% when squeezed and by −1.51% when stretched. Those make no single slope, as where the spin state changes. The squeezed side alone gives a d ln m/d ln V of −0.05 and the stretched side −0.75, and neither counts as a result.", "The remaining notes are on the crystal's structure and ground state.", "DFT often gives a metal weak moments that the real one lacks, so this one's may not be real."]}, "run_times": {"this_property": ["r²SCAN relaxation in a fixed cell, 7 runs (18 atoms, 200 k-points, spin-polarised): from 37 s (1 step) to 1.8 min (4 steps) on 16 vCPUs (AMD EPYC), summing to 8.3 min."]}}